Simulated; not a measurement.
{"material": "amorphous Al₄₇Si₃₈Sr₁₅ oxynitride with 37% N", "family": "silicate, aluminate and oxynitride glasses", "design": {"Al": 47, "Mg": 0, "Sr": 15, "La": 0, "Y": 0, "Sc": 0, "Ta": 0, "Ti": 0, "nitrogen": 37}, "nominal_atomic_percent": {"Al": 19.89, "Si": 16.08, "Sr": 6.35, "O": 36.34, "N": 21.34}, "method": "A learned potential (a NEP fitted to r²SCAN) cooled 16 melts of about 400 atoms from 3691 K at 7 K/ps in LAMMPS. Anions were kept from pairing in the melts, and any percentage of N in the name is of the anions. The densities and neighbours are the potential's, at 300 K, over the 16 that stayed amorphous. The mean coordination counts the anions around a cation, which lie within 2.4 Å of Al, 2.1 Å of Si and 3.3 Å of Sr, or 0.1 Å more for nitrogen. The neighbours are counted in the same way. The rest are means over small cells, which the potential quenched faster. r²SCAN in the DFT code relaxed the atoms without spin, in a cell whose volume the potential had set, and HSE06 was run on the result. A gap lies between a cell's highest filled and lowest empty levels at Γ, so tail and defect states count. The formation energy is from the elements' crystals and O₂ and N₂ molecules, with no correction. The quench is many orders of magnitude faster than any real melt's, and the glass has no hydrogen or pores, so a deposited film may be denser or lighter. This composition may crystallise, unmix or lose nitrogen when it is really melted.", "check_against_measurements": {"summary": "This method's density was compared with 56 measurements on bulk silicate, aluminate and oxynitride glasses, of which 23 were new after the potential's last refit. It was 4% low on average and 11% low at worst, in the only glass with Ta, and a change between two glasses was off by 3.7% (root mean square). Only one glass had Ti, and every one with nitrogen also had Mg, Sr, Sc, Y or La. The number density is the same quantity over the known mean mass, so it has the same errors. No deposited film was compared, and nor was any gap, formation energy or coordination number.", "properties": {"density": {"bar": "met", "least_change_taken_as_resolved": "8%"}, "number density": {"bar": "met", "least_change_taken_as_resolved": "8%"}}}, "density_g_per_cm3": {"mean": 3.159, "standard_error": 0.01}, "atoms_per_nm3": {"mean": 78.459, "standard_error": 0.215}, "mean_coordination": {"mean": 4.562, "standard_error": 0.01}, "formation_energy_ev_per_atom": {"mean": -2.349, "standard_error": 0.014}, "r2scan_gap_ev": {"mean": 3.37, "standard_error": 0.064}, "hse06_gap_ev": {"mean": 4.241, "standard_error": 0.066}, "each_glass_density_g_per_cm3": [3.113, 3.163, 3.085, 3.195, 3.144, 3.184, 3.161, 3.214, 3.102, 3.139, 3.125, 3.191, 3.218, 3.179, 3.154, 3.176], "neighbours": {"Al": {"O": {"number": 2.569, "distance_angstrom": 1.814}, "N": {"number": 1.596, "distance_angstrom": 1.895}}, "Si": {"O": {"number": 1.89, "distance_angstrom": 1.659}, "N": {"number": 2.105, "distance_angstrom": 1.728}}, "Sr": {"O": {"number": 5.158, "distance_angstrom": 2.702}, "N": {"number": 2.089, "distance_angstrom": 2.863}}}, "small_cells": {"asked": 6, "relaxed": 6, "with_hse06": 6, "whose_relaxation_ended_early": 0, "with_crystalline_order": 0}, "run_times": ["a learned potential's quench at 7 K/ps in LAMMPS, 4 melts to a run, 4 runs (399 to 402 atoms): 7,477 to 7,566 s each on 4 vCPUs (AMD EPYC).", "a learned potential's quench of 6 small cells in LAMMPS (78 atoms): 417 s on 4 vCPUs (AMD EPYC).", "r²SCAN relaxation, 6 runs (78 to 80 atoms): 15 to 51 s each on 16 vCPUs (AMD EPYC, Intel Xeon).", "r²SCAN single point, 6 runs (78 to 80 atoms): 6 to 12 s each on 16 vCPUs (AMD EPYC, Intel Xeon).", "HSE06 single point, 6 runs (78 to 80 atoms): 12 to 21 s each on 16 vCPUs (AMD EPYC, Intel Xeon)."]}